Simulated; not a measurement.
{"material": "amorphous SiO₂/largely crystalline HfO₂ with an oxide layer of 50% Mo and 50% Yb", "family": "dipole layers between amorphous silica and largely crystalline hafnia", "design": {"dopant": "Yb", "codopant": "Mo", "share": 50}, "added_cations_1e14_per_cm2": {"Mo": 3.63, "Yb": 3.63}, "method": "Learned potentials made this structure. NEP89 quenched the two films, and PET-MAD relaxed them, and then, with every mass set to 25 u, melted the middle of the stack at 5000 K, held it at 3200 K for 4.5 ps, cooled it to 1400 K in 9 ps and then to 100 K, and relaxed it. r²SCAN in VASP at 420 eV (PAW, Γ point, dipole correction) then relaxed it for up to 12 steps, towards 0.12 eV/Å. Atoms tagged 0 stayed where the potentials put them, and those tagged 2 moved as one body. A threshold shift is the vacuum step of a blank, which is the same stack with a layer of HfO₂, less this stack's. The learned potential is poor for open 4f shells, so it melted Lu in place of Yb, and only the DFT relaxation tells the two apart. There Yb is trivalent, with its 4f electrons held in the core, so their levels are left out of the gap. Our DFT code has no PAW file of Eu, Gd or Yb with 4f in the core, so VASP calculated these cells. The undoped ones are our DFT code's.", "check_against_measurements": "This method missed its check: for six elements, differences between mean shifts were 0.32 V off, where 0.25 was allowed and predicting no change gives 0.44. That supports a large change's direction, and not its size. The other quantities are unchecked. No measured shift was compared for Mo. No measured shift was compared for Yb.", "limits": "There is no silicon channel, gate metal or fixed charge, and the layer was put at the interface by hand. The potentials have no explicit long-range electrostatics. PET-MAD's energies favour large dipoles more than r²SCAN's do, so it probably exaggerates differences between layers. The slab's free faces can set its gap. The melt's height is fixed by an assumed volume for each oxide, which the added thickness mostly repeats.", "note": "This is one small glass. Its step scatters from glass to glass by 0.6 to 1.2 V, depending on the layer, so only the mean of many is a prediction. A state's shares are of its weight inside VASP's PAW spheres, and another division would give other shares.", "zero_of_the_shifts": "The blank only adds HfO₂ to HfO₂, which should shift nothing, yet its vacuum step lies 0.26 ± 0.05 V from that of the stack with no layer, for an unknown cause. So the zero of these shifts is unsure by about that much, and those from the blank were mostly more negative than the measured ones. This layer's mean shift is negative from the blank and positive from the stack with no layer, so the calculation doesn't show which way it moves a threshold.", "threshold_shift_of_all_cells_V": {"mean": -0.118, "standard_error": 0.078, "cells": 128, "mean_from_the_stack_with_no_layer": 0.147}, "r2SCAN": {"vacuum_step_hafnia_less_silica_eV": -0.486, "slab_gap_eV": 2.379, "highest_filled_state_shares": {"O": 0.95, "Si": 0.0, "Hf": 0.05, "Mo": 0.0, "Yb": 0.0}, "lowest_empty_state_shares": {"O": 0.26, "Si": 0.0, "Hf": 0.01, "Mo": 0.66, "Yb": 0.07}, "threshold_shift_V": -1.137, "largest_force_left_eV_per_angstrom": 0.184, "dopants": {"Mo": {"effective_coordination_number": 4.02, "oxygen_bond_angstrom": 1.789, "share_of_its_oxygens_on_Si": 0.12, "share_of_its_oxygens_on_Hf": 0.41}, "Yb": {"effective_coordination_number": 5.45, "oxygen_bond_angstrom": 2.224, "share_of_its_oxygens_on_Si": 0.3, "share_of_its_oxygens_on_Hf": 0.4}}, "Si_O_Si_bridges": 44, "oxygens_on_one_Si": 8, "O_O_bonds": 0}, "structure_from_the_learned_potentials": {"cell_angstrom": [10.5, 10.5, 30.0], "elements": "O Si O Si O O O Si Si Si Si O O O O O O O Si O O O O O O O O Si Si O O O Si Si Si Si O O O O O Si O Si Si O O Si O O O Si Si Si O O Si O O O O O O O O O O Si Si O O Si O O O O Hf O Hf O Hf O O O O O O O Hf O O O O Hf O Hf Hf Hf Hf Hf O O O O O O O O Hf Hf O O O O O O O O Hf Hf O O Hf O Hf O O Hf O Hf O Hf O O Hf O Hf O Hf Hf O Hf O O O Mo O O O O O Mo Yb O Yb O Yb O Mo O O O O O Yb O O Mo O O", "tags": "11100011011101111000110011011101001011001111000111100000000100000100000112211211111112122112122122112222121111211122211212222222211211212212112211111111111111111111111111", "positions_angstrom": [[9.061, 4.395, 12.394], [0.921, 9.469, 13.893], [6.243, 2.826, 9.526], [8.991, 2.382, 6.44], [5.299, 9.043, 7.339], [9.316, 6.219, 5.354], [10.046, 6.336, 15.027], [8.547, 0.901, 11.613], [4.609, 7.704, 7.922], [2.208, 5.502, 11.344], [6.439, 3.066, 12.894], [2.029, 1.422, 10.86], [9.418, 9.768, 7.702], [10.256, 5.335, 18.652], [7.018, 5.425, 9.74], [2.593, 7.05, 11.01], [4.508, 4.936, 9.64], [3.86, 3.095, 8.228], [1.38, 1.75, 6.799], [6.755, 5.609, 5.347], [3.532, 2.609, 16.385], [4.452, 7.953, 9.519], [10.026, 8.776, 5.353], [5.055, 3.831, 6.088], [6.059, 4.092, 11.733], [8.442, 1.417, 10.111], [8.08, 2.36, 7.794], [3.319, 8.418, 10.611], [9.658, 5.605, 11.554], [8.912, 7.067, 11.814], [10.437, 7.407, 7.552], [7.43, 1.725, 12.49], [5.292, 5.45, 6.02], [2.692, 6.386, 6.371], [2.451, 0.557, 9.492], [8.342, 5.941, 8.98], [4.015, 9.103, 11.95], [9.586, 5.479, 9.909], [0.071, 2.704, 6.712], [8.96, 0.892, 5.736], [2.044, 4.605, 9.951], [1.208, 1.391, 12.282], [0.725, 5.697, 11.998], [9.429, 8.575, 11.559], [9.948, 10.167, 6.203], [8.339, 5.241, 7.539], [8.464, 3.611, 5.521], [7.306, 1.715, 9.012], [10.029, 1.345, 12.207], [10.388, 8.897, 12.809], [1.765, 0.086, 13.083], [4.161, 2.634, 6.705], [5.199, 0.071, 7.854], [8.218, 5.172, 5.92], [0.951, 0.298, 6.201], [2.693, 2.35, 6.034], [10.4, 7.28, 5.921], [2.547, 5.174, 7.464], [3.906, 0.121, 8.832], [10.122, 8.69, 10.068], [8.208, 7.57, 8.821], [5.4, 6.366, 7.387], [3.919, 6.022, 5.337], [6.625, 0.3, 8.562], [1.715, 1.569, 8.362], [1.238, 7.162, 16.802], [4.995, 1.237, 6.728], [9.597, 8.398, 8.552], [3.162, 4.442, 8.792], [3.12, 7.67, 7.265], [1.366, 6.71, 5.519], [5.93, 4.321, 10.125], [5.343, 4.819, 18.924], [1.819, 9.73, 24.659], [1.82, 6.232, 24.663], [8.165, 6.108, 20.629], [4.223, 4.549, 20.536], [1.817, 2.729, 24.659], [4.282, 0.706, 17.165], [6.504, 2.778, 16.778], [4.422, 0.884, 20.504], [6.149, 10.402, 16.603], [5.142, 2.733, 21.014], [2.176, 5.184, 14.925], [1.875, 8.123, 14.175], [4.224, 4.482, 22.65], [0.205, 7.928, 18.998], [9.474, 4.488, 22.648], [2.97, 7.98, 24.235], [5.396, 9.695, 21.11], [8.766, 1.308, 15.215], [9.477, 7.98, 22.65], [5.476, 6.315, 21.02], [2.966, 0.98, 24.232], [6.745, 0.982, 22.846], [1.648, 6.123, 19.267], [0.384, 9.73, 23.13], [5.635, 6.232, 23.134], [4.165, 8.046, 20.503], [9.299, 8.0, 20.513], [9.47, 0.986, 22.647], [1.499, 4.482, 22.845], [9.51, 9.734, 24.598], [9.508, 2.734, 24.599], [8.112, 3.657, 19.09], [9.512, 6.232, 24.605], [2.968, 9.894, 20.468], [6.313, 9.909, 13.631], [7.106, 9.694, 18.371], [9.528, 4.593, 20.414], [6.749, 4.483, 22.844], [2.789, 7.782, 18.954], [5.093, 2.423, 13.556], [5.481, 0.416, 18.867], [4.22, 0.981, 22.649], [7.071, 6.231, 24.662], [4.261, 9.733, 24.607], [3.417, 1.841, 18.831], [1.674, 9.481, 19.026], [8.216, 0.982, 24.231], [7.277, 3.476, 14.21], [4.261, 6.229, 24.603], [8.22, 7.981, 24.234], [1.504, 7.981, 22.843], [2.966, 4.479, 24.233], [7.068, 2.734, 24.66], [6.751, 7.98, 22.845], [5.631, 2.733, 23.133], [7.07, 9.73, 24.66], [9.55, 0.79, 20.141], [0.275, 6.19, 20.99], [5.632, 9.73, 23.134], [3.017, 6.237, 20.784], [10.171, 2.668, 20.779], [0.381, 2.732, 23.13], [0.198, 9.719, 20.903], [8.218, 4.482, 24.233], [1.495, 0.981, 22.843], [9.666, 0.3, 16.704], [0.383, 6.233, 23.134], [8.362, 0.872, 18.346], [6.602, 6.335, 19.291], [4.226, 7.987, 22.652], [4.258, 2.731, 24.602], [9.142, 3.729, 16.288], [4.649, 9.381, 13.742], [8.187, 9.746, 20.306], [2.806, 10.042, 17.486], [4.682, 7.877, 14.499], [8.671, 9.148, 16.861], [4.09, 0.126, 14.943], [7.753, 3.867, 17.346], [3.222, 3.481, 13.939], [3.191, 4.783, 12.373], [9.454, 7.044, 17.322], [2.472, 5.035, 17.572], [6.657, 1.182, 14.964], [0.396, 9.975, 15.309], [1.261, 6.655, 15.134], [1.384, 2.642, 13.292], [0.954, 2.716, 17.442], [8.342, 9.8, 11.647], [5.605, 8.058, 19.005], [0.274, 0.378, 18.523], [9.366, 3.148, 14.04], [2.41, 4.018, 19.726], [8.086, 7.764, 18.8], [2.508, 3.267, 17.836], [7.484, 5.684, 17.323], [2.203, 9.506, 10.034]]}, "structure_after_r2SCAN": {"cell_angstrom": [10.5, 10.5, 30.0], "elements": "O Si O Si O O O Si Si Si Si O O O O O O O Si O O O O O O O O Si Si O O O Si Si Si Si O O O O O Si O Si Si O O Si O O O Si Si Si O O Si O O O O O O O O O O Si Si O O Si O O O O Hf O Hf O Hf O O O O O O O Hf O O O O Hf O Hf Hf Hf Hf Hf O O O O O O O O Hf Hf O O O O O O O O Hf Hf O O Hf O Hf O O Hf O Hf O Hf O O Hf O Hf O Hf Hf O Hf O O O Mo O O O O O Mo Yb O Yb O Yb O Mo O O O O O Yb O O Mo O O", "tags": "11100011011101111000110011011101001011001111000111100000000100000100000112211211111112122112122122112222121111211122211212222222211211212212112211111111111111111111111111", "positions_angstrom": [[9.121, 4.18, 12.204], [0.888, 9.196, 13.77], [6.239, 2.825, 9.503], [8.991, 2.382, 6.44], [5.299, 9.043, 7.339], [9.316, 6.219, 5.354], [9.722, 5.973, 14.596], [8.519, 0.786, 11.52], [4.609, 7.704, 7.922], [2.174, 5.436, 11.316], [6.489, 3.016, 12.81], [2.062, 1.3, 10.826], [9.418, 9.768, 7.702], [10.102, 5.04, 18.153], [7.022, 5.422, 9.736], [2.487, 6.967, 10.866], [4.501, 4.942, 9.634], [3.86, 3.095, 8.228], [1.38, 1.75, 6.799], [6.755, 5.609, 5.347], [3.435, 2.369, 15.948], [4.447, 7.898, 9.506], [10.026, 8.776, 5.353], [5.055, 3.831, 6.088], [6.061, 4.083, 11.705], [8.464, 1.37, 10.044], [8.08, 2.36, 7.794], [3.218, 8.336, 10.488], [9.632, 5.498, 11.492], [8.81, 6.922, 11.745], [10.437, 7.407, 7.552], [7.396, 1.624, 12.366], [5.292, 5.45, 6.02], [2.692, 6.386, 6.371], [2.432, 0.501, 9.436], [8.342, 5.941, 8.98], [3.913, 9.011, 11.804], [9.626, 5.46, 9.846], [0.071, 2.704, 6.712], [8.96, 0.892, 5.736], [2.023, 4.522, 9.941], [1.17, 1.163, 12.192], [0.693, 5.667, 12.035], [9.302, 8.454, 11.522], [9.948, 10.167, 6.203], [8.339, 5.241, 7.539], [8.464, 3.611, 5.521], [7.303, 1.713, 8.999], [10.019, 1.143, 12.068], [10.153, 8.749, 12.846], [1.679, -0.206, 12.892], [4.161, 2.634, 6.705], [5.199, 0.071, 7.854], [8.218, 5.172, 5.92], [0.951, 0.298, 6.201], [2.693, 2.35, 6.034], [10.4, 7.28, 5.921], [2.547, 5.174, 7.464], [3.906, 0.121, 8.832], [10.107, 8.622, 10.086], [8.208, 7.57, 8.821], [5.4, 6.366, 7.387], [3.919, 6.022, 5.337], [6.625, 0.3, 8.562], [1.715, 1.569, 8.362], [1.006, 6.784, 16.265], [4.995, 1.237, 6.728], [9.597, 8.398, 8.552], [3.162, 4.442, 8.792], [3.12, 7.67, 7.265], [1.366, 6.71, 5.519], [5.928, 4.32, 10.106], [5.232, 4.478, 18.382], [1.697, 9.392, 24.101], [1.698, 5.894, 24.106], [8.046, 5.816, 20.111], [4.102, 4.217, 19.994], [1.696, 2.392, 24.102], [4.221, 0.459, 16.723], [6.321, 2.386, 16.386], [4.303, 0.555, 19.991], [6.076, 10.093, 16.159], [5.022, 2.408, 20.476], [1.751, 4.693, 14.63], [1.768, 7.791, 13.859], [4.102, 4.144, 22.092], [0.069, 7.631, 18.462], [9.352, 4.15, 22.091], [2.848, 7.643, 23.677], [5.268, 9.356, 20.564], [8.811, 1.097, 14.836], [9.356, 7.642, 22.092], [5.344, 5.969, 20.476], [2.844, 0.642, 23.674], [6.623, 0.645, 22.288], [1.493, 5.83, 18.74], [0.262, 9.392, 22.572], [5.513, 5.894, 22.576], [4.029, 7.722, 19.958], [9.186, 7.675, 19.988], [9.349, 0.649, 22.089], [1.377, 4.144, 22.287], [9.388, 9.396, 24.04], [9.386, 2.396, 24.042], [7.853, 3.406, 18.731], [9.39, 5.894, 24.048], [2.854, 9.562, 19.939], [6.291, 9.67, 13.364], [7.01, 9.391, 17.914], [9.39, 4.29, 19.902], [6.627, 4.145, 22.286], [2.639, 7.466, 18.421], [5.163, 2.312, 13.436], [5.408, 0.145, 18.394], [4.098, 0.644, 22.092], [6.949, 5.894, 24.105], [4.139, 9.395, 24.05], [3.288, 1.551, 18.366], [1.578, 9.166, 18.5], [8.094, 0.644, 23.674], [7.372, 3.428, 14.078], [4.139, 5.891, 24.045], [8.098, 7.643, 23.676], [1.382, 7.643, 22.286], [2.845, 4.142, 23.676], [6.946, 2.396, 24.103], [6.629, 7.642, 22.288], [5.509, 2.395, 22.576], [6.948, 9.392, 24.102], [9.441, 0.466, 19.726], [0.153, 5.879, 20.458], [5.51, 9.393, 22.577], [2.906, 5.905, 20.207], [10.046, 2.363, 20.259], [0.259, 2.394, 22.573], [0.081, 9.365, 20.41], [8.096, 4.144, 23.675], [1.373, 0.643, 22.285], [9.6, 0.09, 16.387], [0.261, 5.895, 22.576], [8.259, 0.61, 17.947], [6.472, 6.031, 18.781], [4.104, 7.649, 22.095], [4.136, 2.393, 24.044], [9.014, 3.399, 16.132], [4.633, 9.136, 13.538], [8.085, 9.41, 19.816], [2.783, 9.769, 17.047], [4.654, 7.642, 14.329], [8.597, 8.925, 16.448], [3.982, -0.054, 14.6], [7.503, 3.567, 16.984], [3.22, 3.238, 13.808], [3.162, 4.737, 12.347], [9.275, 6.751, 16.816], [2.347, 4.742, 17.123], [6.698, 0.943, 14.638], [0.481, 9.702, 15.217], [0.969, 6.251, 14.607], [1.368, 2.392, 13.21], [0.824, 2.362, 16.921], [8.234, 9.694, 11.518], [5.463, 7.737, 18.488], [0.2, 0.113, 18.138], [9.464, 3.041, 13.957], [2.256, 3.67, 19.257], [7.935, 7.455, 18.296], [2.356, 2.964, 17.395], [7.307, 5.391, 16.83], [2.138, 9.416, 9.847]]}, "run_times": ["melt and quench of 2 cells with the learned potential PET-MAD, 64 runs (170 atoms): 2,215 to 4,688 s each on 4 vCPUs (AMD EPYC, Intel Xeon).", "r²SCAN relaxation in VASP, 128 runs (170 atoms): 1,305 to 7,396 s each on 16 vCPUs (AMD EPYC, Intel Xeon).", "HSE06 single point in VASP, 4 runs (170 atoms): 1,923 to 3,424 s each on 16 vCPUs (AMD EPYC, Intel Xeon)."]}